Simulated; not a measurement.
{"material": "NbN on InGaP₂(110)", "family": "semiconductors under one contact", "design": {"semiconductor": "InGaP2", "face": "(110)", "contact": "NbN"}, "name": "NbN on InGaP₂(110)", "semiconductor": "InGaP2", "semiconductor_face": "(110)", "contact": "NbN", "contact_structure": "rock salt", "contact_space_group": "Fm-3m", "spin": "none, so any magnetic order is left out", "terminating_element": null, "segregated_element": null, "method": "Periodic cells of alternating semiconductor and contact, each with two interfaces and its own orientation of the contact, which takes the strain. The learned potential PET-MAD chose each cell's endings and arrangement. Our DFT code then relaxed all but the semiconductor's middle in r²SCAN (PAW, 480 eV). A barrier joins r²SCAN's Fermi level to the bulk's HSE06 band edges through the electrostatic potential in that middle, with spin–orbit coupling in the valence edge. It and the interface energy are means of the cell's two interfaces. The interface energy is against the bulk semiconductor and a bulk supercell of the strained contact that is free to distort, at the chemical potentials given, which are in the middle of any range that is left free, and against the pure element for any added atoms. That supercell has the area in which the cell was searched, and is at least 8 Å thick. The interface energy with no reservoir has each cell at the potentials that favour it least, of those that the two crystals allow with the difference between the two mixed elements held as given. A relaxation has settled once its forces are under 0.12 eV/Å and the next step promises under 0.03 eV, or once they are under 0.35 eV/Å and two steps have gained under 0.03 eV.", "check_against_measurements": {"summary": "The calculated electron barriers were compared with 84 published values, for cleanly laid metals and a few silicides on 16 semiconductors, and their difference between two semiconductors under one contact was 0.42 eV off (root mean square), or 0.38 eV without two partly finished cases. Diamond, SiC, GaN and ZnO were then set aside, as their barriers had been 0.6 to 1.2 eV off in separate checks of changing the contact, and on the other eleven it was 0.30 eV off, against 0.58 eV for predicting none, with barriers that were 0.16 eV too low on average, and nearly 0.4 eV on ZnS, ZnTe and CdTe. The difference between two contacts on one III–V crystal was worse than predicting none, and so was that between two nitrides or other such compounds on Si or Ge. On Ge, counting a later comparison, six of the seven contacts that were calculated under 0.35 eV measure 0.49 to 0.60. The ordered alloys, InAs, GaSb, AlSb, AlP, BP, BAs, BeTe, CdSe, the polar faces of CdS, compound contacts on any of these but Si and Ge, hole barriers, interface energies and the effect of changing the face are unchecked.", "properties": {"electron barrier": {"bar": "missed, with an error in a change of 0.42 eV, against a bar of 0.40 and 1.50 for predicting no change, once two partly finished cases are counted", "least_change_taken_as_resolved": "0.45 eV"}}, "failed": {"a barrier's change between two contacts on one III–V crystal": "an error in a change of 0.22 eV, against a bar of 0.40 and 0.17 for predicting no change", "a barrier's change between two nitrides or other such compounds on Si or Ge": "an error in a change of 0.36 eV, against a bar of 0.40 and 0.26 for predicting no change"}}, "notes": ["every interface is clean and at 0 K; the search lets the outer 3 to 4 Å of each crystal mix, which for a reactive metal can take up most or all of the contact, as that may be only 11 Å thick", "the search is short and can miss the lowest arrangement, and the barriers have no image lowering or band bending", "the k-mesh is shifted to leave out the zone's centre, so states at a band's very edge aren't sampled; a negative barrier means that the Fermi level lies in the band, and its size is rough", "VASP supplied the band edges' small steps from the k-mesh to the true extrema, and the spin–orbit shift", "the two mixed elements' chemical potentials differ as the energies of formation of InP and GaP do, or as nearly as the contact allows", "InGaP₂ is an ordered crystal, which stands for the alloy with equal parts"], "electron_barrier_eV": 0.9, "hole_barrier_eV": 0.83, "hse06_band_gap_eV": 1.73, "interface_energy_J_per_m2": 1.37, "interface_energy_with_no_reservoir_J_per_m2": 1.43, "values_are": "means over the cells", "cells_without_a_result": 0, "barrier_standard_error_eV": 0.07, "barrier_standard_error_is": "from the 0.14 eV by which such a contact's cells usually scatter", "chemical_potentials_against_the_elements_eV": {"In": -0.35, "Ga": -0.64, "P": -0.35, "Nb": -1.11, "N": -1.11}, "cells": [{"contact_face": "(100)", "contact_strains_percent": [1.4, -3.5], "area_angstrom2": 114.3, "formula": "Ga30In35N72Nb72P65", "electron_barrier_eV": 0.77, "hole_barrier_eV": 0.97, "interface_energy_J_per_m2": 1.5, "k_mesh": [4, 2, 1], "largest_force_eV_per_angstrom": 0.13, "relaxation_settled": true, "thickest_mixed_layer_angstrom": 0.0, "contact_atoms": 144, "contact_atoms_over_3.6_angstrom_from_the_semiconductors": 97, "structure_from_the_learned_potential": {"lattice_angstrom": [[-8.004, 5.714, 0.0], [-4.002, -11.427, 0.0], [-1.058, -5.805, 40.461]], "species": ["N", "N", "N", "N", "N", "N", "N", "N", "N", "N", "N", "N", "Nb", "Nb", "Nb", "Nb", "Nb", "Nb", "Nb", "Nb", "Nb", "Nb", "Nb", "Nb", "Nb", "Nb", "Nb", "Nb", "Nb", "Nb", "Nb", "N", "N", "N", "N", "Nb", "N", "N", "Nb", "N", "Nb", "Nb", "N", "N", "N", "N", "N", "Nb", "In", "P", "P", "In", "P", "P", "In", "P", "In", "In", "P", "P", "P", "Ga", "P", "Ga", "Ga", "Ga", "Ga", "P", "In", "In", "In", "In", "In", "P", "P", "P", "P", "P", "Ga", "P", "Ga", "P", "Ga", "P", "Ga", "P", "Ga", "P", "P", "In", "P", "In", "P", "In", "P", "In", "P", "In", "Ga", "P", "Ga", "P", "Ga", "P", "Ga", "P", "Ga", "P", "P", "In", "P", "In", "P", "In", "P", "In", "P", "In", "Ga", "P", "Ga", "P", "Ga", "P", "Ga", "P", "Ga", "P", "P", "In", "P", "In", "P", "In", "P", "In", "P", "In", "Ga", "P", "Ga", "P", "Ga", "P", "Ga", "P", "Ga", "P", "P", "P", "P", "P", "P", "In", "In", "In", "In", "In", "P", "Ga", "Ga", "P", "Ga", "Ga", "Ga", "P", "P", "P", "In", "In", "P", "In", "P", "P", "In", "P", "In", "P", "Nb", "N", "N", "N", "N", "N", "Nb", "N", "N", "Nb", "Nb", "N", "N", "N", "Nb", "Nb", "N", "Nb", "N", "Nb", "Nb", "Nb", "Nb", "Nb", "Nb", "Nb", "Nb", "Nb", "Nb", "Nb", "Nb", "Nb", "Nb", "Nb", "Nb", "N", "N", "N", "Nb", "N", "N", "N", "N", "N", "N", "N", "N", "N", "Nb", "Nb", "Nb", "Nb", "Nb", "Nb", "Nb", "Nb", "Nb", "Nb", "Nb", "Nb", "N", "N", "N", "N", "N", "N", "N", "N", "N", "N", "N", "N", "Nb", "Nb", "Nb", "Nb", "Nb", "Nb", "Nb", "Nb", "Nb", "Nb", "Nb", "Nb", "N", "N", "N", "N", "N", "N", "N", "N", "N", "N", "N", "N"], "cartesian_positions_angstrom": [[-2.091, -3.132, -16.933], [-6.076, 4.482, -16.958], [-6.797, 1.72, -16.889], [-8.836, -3.989, -16.895], [-8.111, -1.242, -16.836], [-2.806, -5.889, -16.83], [-6.11, -5.033, -16.781], [-4.815, -2.094, -16.796], [-4.097, 0.676, -16.77], [-0.827, -0.181, -16.84], [-4.104, -8.855, -16.779], [-6.839, -7.797, -16.784], [-8.098, -6.016, -16.996], [-8.024, 3.523, -16.989], [-4.845, 2.71, -16.967], [-2.834, -1.084, -16.973], [-10.089, -2.202, -16.947], [-4.852, -6.817, -16.855], [-10.856, -4.957, -16.954], [-8.826, 0.786, -16.912], [-6.853, -3.0, -16.914], [-6.071, -0.313, -16.866], [-4.069, -4.113, -16.838], [-2.082, 1.61, -16.67], [-5.866, -4.876, -14.746], [-1.884, -3.167, -14.837], [-6.952, 1.671, -14.791], [-9.108, -4.11, -14.795], [-4.001, -8.774, -14.714], [-3.826, 0.633, -14.654], [-4.95, -2.141, -14.651], [-2.868, -1.232, -14.808], [-7.907, 3.568, -14.806], [-5.091, -6.886, -14.692], [-9.99, -2.119, -14.778], [-7.14, -7.862, -14.654], [-4.997, 2.665, -14.768], [-8.083, -5.949, -14.775], [-0.856, -0.249, -14.657], [-10.943, -5.092, -14.746], [-3.133, -6.058, -14.665], [-7.872, -1.105, -14.655], [-5.916, -0.22, -14.651], [-8.948, 0.703, -14.652], [-7.032, -3.091, -14.708], [-3.887, -4.055, -14.602], [-5.942, -9.796, -14.406], [-9.962, -6.937, -13.95], [-9.857, -3.094, -12.092], [-7.931, 4.808, -12.123], [-3.7, -6.945, -12.053], [-1.917, -2.67, -12.039], [-3.934, -1.022, -12.099], [-7.976, -1.326, -12.006], [-6.35, 2.441, -11.979], [-8.29, -7.243, -11.984], [-5.884, -8.295, -11.904], [-5.896, -2.757, -11.907], [-5.963, -4.508, -10.079], [-2.01, 1.368, -10.083], [-1.967, -4.321, -10.055], [-3.889, -5.719, -10.005], [-9.938, -4.398, -9.945], [-8.031, -5.787, -10.031], [-7.957, 5.824, -10.014], [-4.06, 0.036, -9.999], [-8.073, -0.059, -10.004], [-6.1, 1.258, -9.838], [-6.004, -2.899, -8.05], [-5.982, -8.577, -8.011], [-1.993, -2.844, -8.001], [-9.983, -2.844, -7.968], [-6.028, 2.93, -7.95], [-8.03, 4.465, -8.031], [-3.98, -7.016, -8.004], [-4.007, -1.306, -8.018], [-7.976, -7.029, -7.997], [-7.997, -1.324, -7.988], [-8.004, -5.714, -6.003], [-6.003, 1.308, -6.003], [-8.004, 0.0, -6.003], [-10.005, -4.406, -6.003], [-4.002, -5.714, -6.003], [-2.001, 1.308, -6.003], [-4.002, 0.0, -6.003], [-6.003, -4.406, -6.003], [0.0, 0.0, -6.003], [-2.001, -4.406, -6.003], [-8.004, -7.021, -4.002], [-6.003, 2.857, -4.002], [-8.004, -1.308, -4.002], [-10.005, -2.857, -4.002], [-4.002, -7.021, -4.002], [-6.003, -8.57, -4.002], [-4.002, -1.308, -4.002], [-6.003, -2.857, -4.002], [-8.004, 4.406, -4.002], [-2.001, -2.857, -4.002], [-8.004, -5.714, -2.001], [-6.003, 1.308, -2.001], [-8.004, 0.0, -2.001], [-10.005, -4.406, -2.001], [-4.002, -5.714, -2.001], [-2.001, 1.308, -2.001], [-4.002, 0.0, -2.001], [-6.003, -4.406, -2.001], [0.0, 0.0, -2.001], [-2.001, -4.406, -2.001], [-8.004, -7.021, 0.0], [-6.003, 2.857, 0.0], [-8.004, -1.308, 0.0], [-10.005, -2.857, 0.0], [-4.002, -7.021, 0.0], [-6.003, -8.57, 0.0], [-4.002, -1.308, 0.0], [-6.003, -2.857, 0.0], [-8.004, 4.406, 0.0], [-2.001, -2.857, 0.0], [-8.004, -5.714, 2.001], [-6.003, 1.308, 2.001], [-8.004, 0.0, 2.001], [-10.005, -4.406, 2.001], [-4.002, -5.714, 2.001], [-2.001, 1.308, 2.001], [-4.002, 0.0, 2.001], [-6.003, -4.406, 2.001], [0.0, 0.0, 2.001], [-2.001, -4.406, 2.001], [-8.004, -7.021, 4.002], [-6.003, 2.857, 4.002], [-8.004, -1.308, 4.002], [-10.005, -2.857, 4.002], [-4.002, -7.021, 4.002], [-6.003, -8.57, 4.002], [-4.002, -1.308, 4.002], [-6.003, -2.857, 4.002], [-8.004, 4.406, 4.002], [-2.001, -2.857, 4.002], [-8.004, -5.714, 6.003], [-6.003, 1.308, 6.003], [-8.004, 0.0, 6.003], [-10.005, -4.406, 6.003], [-4.002, -5.714, 6.003], [-2.001, 1.308, 6.003], [-4.002, 0.0, 6.003], [-6.003, -4.406, 6.003], [0.0, 0.0, 6.003], [-2.001, -4.406, 6.003], [-4.008, -7.049, 7.983], [-7.977, 4.397, 8.0], [-8.018, -1.313, 8.006], [-7.988, -7.008, 8.015], [-4.038, -1.258, 8.023], [-2.031, -2.78, 7.946], [-5.997, -8.564, 7.976], [-6.004, -2.849, 7.999], [-5.98, 2.85, 8.011], [-10.016, -2.908, 8.054], [-2.122, -4.467, 9.813], [-8.074, 0.05, 9.965], [-4.104, -5.772, 9.988], [-1.952, 1.281, 9.935], [-3.97, 0.08, 10.012], [-8.033, 5.622, 10.048], [-7.899, -5.718, 10.031], [-5.984, -4.313, 10.056], [-6.012, 1.357, 10.079], [-9.976, -4.501, 10.108], [-9.924, -2.657, 11.847], [-5.884, 3.102, 11.916], [-8.291, 4.127, 11.978], [-2.34, -3.34, 11.981], [-4.052, -7.062, 11.993], [-7.71, -6.961, 12.069], [-5.914, -2.659, 12.046], [-7.951, -1.004, 12.06], [-5.912, -8.87, 12.09], [-3.929, -0.94, 12.121], [-1.99, -1.264, 13.939], [-6.027, 1.523, 14.51], [-8.082, -4.144, 14.615], [-11.057, -3.176, 14.671], [-5.032, -5.082, 14.657], [-10.042, -0.295, 14.642], [-4.081, -6.943, 14.641], [-8.089, 5.424, 14.723], [-2.931, 0.574, 14.743], [-4.796, -0.309, 14.687], [-7.074, -6.052, 14.689], [-9.083, -6.976, 14.766], [-6.034, -7.899, 14.775], [-9.008, 2.596, 14.769], [-7.112, 3.545, 14.668], [-7.996, 0.463, 14.641], [-6.908, -1.323, 14.747], [-8.942, -2.142, 14.696], [-3.874, -2.195, 14.844], [-5.014, -9.828, 14.784], [-2.864, -4.032, 14.811], [-4.104, 2.53, 14.756], [-6.14, -3.308, 14.797], [-10.084, -5.075, 14.841], [-5.899, 1.636, 16.756], [-9.897, -0.241, 16.844], [-7.903, -4.057, 16.888], [-5.144, -5.16, 16.907], [-11.164, -3.25, 16.918], [-3.121, 0.542, 16.955], [-9.155, -7.09, 16.941], [-7.955, 5.445, 16.938], [-7.138, -1.347, 16.901], [-5.9, -7.848, 16.974], [-9.123, 2.485, 16.975], [-7.872, 0.684, 16.763], [-7.159, 3.424, 16.818], [-9.185, -2.286, 16.806], [-3.88, -2.14, 17.034], [-7.18, -6.092, 16.827], [-3.868, 2.579, 16.807], [-5.151, -0.383, 16.829], [-3.872, -6.932, 16.832], [-9.887, -5.039, 16.865], [-5.184, -9.891, 16.891], [-3.158, -4.179, 16.927], [-5.861, -3.122, 16.878], [-1.897, -1.236, 16.971], [-8.125, 0.583, 18.959], [-4.906, -0.27, 19.009], [-2.13, -1.353, 19.109], [-8.921, -2.158, 18.982], [-6.112, -3.257, 19.015], [-2.918, -4.054, 19.063], [-10.14, -5.164, 19.006], [-6.923, -5.98, 19.01], [-4.125, -7.051, 19.009], [-6.938, 3.566, 19.016], [-4.102, 2.454, 18.98], [-4.923, -9.77, 19.045], [-8.145, 5.359, 19.232], [-8.918, -6.965, 19.213], [-6.134, -7.984, 19.246], [-8.919, 2.571, 19.26], [-6.113, 1.555, 19.106], [-2.902, 0.664, 19.254], [-10.126, -0.355, 19.163], [-6.912, -1.238, 19.126], [-4.141, -2.282, 19.281], [-10.912, -3.145, 19.175], [-8.135, -4.177, 19.166], [-4.914, -5.052, 19.225], [-6.904, -1.206, 21.368], [-4.133, -2.275, 21.47], [-8.92, 2.574, 21.491], [-8.128, -4.195, 21.43], [-4.933, -5.011, 21.494], [-10.107, -0.409, 21.427], [-8.92, -6.925, 21.46], [-6.122, -8.004, 21.472], [-10.903, -3.1, 21.418], [-6.127, 1.517, 21.416], [-2.944, 0.704, 21.499], [-8.124, 5.309, 21.47], [-6.912, 3.52, 21.235], [-4.134, 2.501, 21.241], [-4.918, -9.818, 21.313], [-8.121, 0.583, 21.207], [-4.908, -0.267, 21.213], [-2.127, -1.314, 21.367], [-8.896, -2.192, 21.188], [-6.14, -3.224, 21.23], [-2.934, -4.112, 21.39], [-10.136, -5.126, 21.261], [-6.92, -6.001, 21.281], [-4.128, -7.022, 21.236]]}, "structure_relaxed_in_r2scan": {"lattice_angstrom": [[-8.004, 5.714, 0.0], [-4.002, -11.427, 0.0], [-0.969, -5.914, 40.406]], "species": ["N", "N", "N", "N", "N", "N", "N", "N", "N", "N", "N", "N", "Nb", "Nb", "Nb", "Nb", "Nb", "Nb", "Nb", "Nb", "Nb", "Nb", "Nb", "Nb", "Nb", "Nb", "Nb", "Nb", "Nb", "Nb", "Nb", "N", "N", "N", "N", "Nb", "N", "N", "Nb", "N", "Nb", "Nb", "N", "N", "N", "N", "N", "Nb", "In", "P", "P", "In", "P", "P", "In", "P", "In", "In", "P", "P", "P", "Ga", "P", "Ga", "Ga", "Ga", "Ga", "P", "In", "In", "In", "In", "In", "P", "P", "P", "P", "P", "Ga", "P", "Ga", "P", "Ga", "P", "Ga", "P", "Ga", "P", "P", "In", "P", "In", "P", "In", "P", "In", "P", "In", "Ga", "P", "Ga", "P", "Ga", "P", "Ga", "P", "Ga", "P", "P", "In", "P", "In", "P", "In", "P", "In", "P", "In", "Ga", "P", "Ga", "P", "Ga", "P", "Ga", "P", "Ga", "P", "P", "In", "P", "In", "P", "In", "P", "In", "P", "In", "Ga", "P", "Ga", "P", "Ga", "P", "Ga", "P", "Ga", "P", "P", "P", "P", "P", "P", "In", "In", "In", "In", "In", "P", "Ga", "Ga", "P", "Ga", "Ga", "Ga", "P", "P", "P", "In", "In", "P", "In", "P", "P", "In", "P", "In", "P", "Nb", "N", "N", "N", "N", "N", "Nb", "N", "N", "Nb", "Nb", "N", "N", "N", "Nb", "Nb", "N", "Nb", "N", "Nb", "Nb", "Nb", "Nb", "Nb", "Nb", "Nb", "Nb", "Nb", "Nb", "Nb", "Nb", "Nb", "Nb", "Nb", "Nb", "N", "N", "N", "Nb", "N", "N", "N", "N", "N", "N", "N", "N", "N", "Nb", "Nb", "Nb", "Nb", "Nb", "Nb", "Nb", "Nb", "Nb", "Nb", "Nb", "Nb", "N", "N", "N", "N", "N", "N", "N", "N", "N", "N", "N", "N", "Nb", "Nb", "Nb", "Nb", "Nb", "Nb", "Nb", "Nb", "Nb", "Nb", "Nb", "Nb", "N", "N", "N", "N", "N", "N", "N", "N", "N", "N", "N", "N"], "cartesian_positions_angstrom": [[-2.091, -2.96, -16.928], [-6.098, 4.629, -16.819], [-6.796, 1.783, -16.889], [-8.852, -3.879, -16.963], [-8.117, -1.092, -16.825], [-2.793, -5.772, -16.866], [-6.149, -4.897, -16.829], [-4.816, -1.989, -16.787], [-4.095, 0.87, -16.768], [-0.86, -0.103, -16.826], [-4.117, -8.691, -16.74], [-6.839, -7.708, -16.82], [-8.109, -5.9, -16.941], [-7.987, 3.599, -16.974], [-4.898, 2.89, -16.958], [-2.882, -0.913, -17.01], [-10.099, -2.088, -17.018], [-4.873, -6.637, -16.846], [-10.921, -4.846, -16.863], [-8.88, 0.917, -16.744], [-6.882, -2.865, -16.998], [-6.047, -0.229, -16.885], [-4.051, -3.983, -16.735], [-2.031, 1.712, -16.545], [-5.824, -4.649, -14.7], [-1.901, -3.118, -14.78], [-6.988, 1.822, -14.777], [-9.18, -3.984, -14.807], [-4.045, -8.699, -14.634], [-3.836, 0.689, -14.637], [-4.929, -2.062, -14.574], [-2.87, -1.098, -14.825], [-7.937, 3.7, -14.791], [-5.153, -6.726, -14.686], [-10.008, -2.023, -14.823], [-7.172, -7.621, -14.727], [-4.997, 2.81, -14.774], [-8.116, -5.783, -14.751], [-0.866, -0.077, -14.621], [-10.961, -4.968, -14.661], [-3.154, -5.988, -14.646], [-7.879, -0.932, -14.649], [-5.943, -0.112, -14.663], [-8.997, 0.784, -14.5], [-7.035, -2.92, -14.855], [-3.837, -3.961, -14.496], [-6.063, -9.597, -14.256], [-10.02, -6.834, -13.973], [-9.77, -3.12, -12.06], [-7.899, 4.885, -12.12], [-3.733, -7.075, -12.127], [-1.901, -2.592, -12.012], [-3.984, -1.001, -12.138], [-7.926, -1.332, -12.017], [-6.335, 2.548, -11.959], [-8.266, -7.188, -12.009], [-5.946, -8.424, -11.908], [-5.936, -2.931, -11.984], [-5.965, -4.527, -10.036], [-2.029, 1.317, -10.034], [-1.987, -4.35, -10.094], [-3.912, -5.766, -10.062], [-9.924, -4.394, -9.901], [-8.024, -5.789, -10.019], [-7.938, 5.828, -9.983], [-4.098, 0.014, -10.026], [-8.066, -0.053, -10.032], [-6.108, 1.277, -9.865], [-6.0, -2.898, -8.051], [-5.991, -8.57, -8.007], [-2.013, -2.873, -8.033], [-9.97, -2.822, -7.955], [-6.033, 2.92, -7.956], [-8.04, 4.445, -8.019], [-3.98, -7.018, -8.014], [-4.012, -1.305, -8.022], [-7.991, -7.034, -7.985], [-7.985, -1.307, -7.996], [-8.004, -5.714, -6.003], [-6.003, 1.308, -6.003], [-8.004, 0.0, -6.003], [-10.005, -4.406, -6.003], [-4.002, -5.714, -6.003], [-2.001, 1.308, -6.003], [-4.002, 0.0, -6.003], [-6.003, -4.406, -6.003], [0.0, 0.0, -6.003], [-2.001, -4.406, -6.003], [-8.004, -7.021, -4.002], [-6.003, 2.857, -4.002], [-8.004, -1.308, -4.002], [-10.005, -2.857, -4.002], [-4.002, -7.021, -4.002], [-6.003, -8.57, -4.002], [-4.002, -1.308, -4.002], [-6.003, -2.857, -4.002], [-8.004, 4.406, -4.002], [-2.001, -2.857, -4.002], [-8.004, -5.714, -2.001], [-6.003, 1.308, -2.001], [-8.004, 0.0, -2.001], [-10.005, -4.406, -2.001], [-4.002, -5.714, -2.001], [-2.001, 1.308, -2.001], [-4.002, 0.0, -2.001], [-6.003, -4.406, -2.001], [0.0, 0.0, -2.001], [-2.001, -4.406, -2.001], [-8.004, -7.021, 0.0], [-6.003, 2.857, 0.0], [-8.004, -1.308, 0.0], [-10.005, -2.857, 0.0], [-4.002, -7.021, 0.0], [-6.003, -8.57, 0.0], [-4.002, -1.308, 0.0], [-6.003, -2.857, 0.0], [-8.004, 4.406, 0.0], [-2.001, -2.857, 0.0], [-8.004, -5.714, 2.001], [-6.003, 1.308, 2.001], [-8.004, 0.0, 2.001], [-10.005, -4.406, 2.001], [-4.002, -5.714, 2.001], [-2.001, 1.308, 2.001], [-4.002, 0.0, 2.001], [-6.003, -4.406, 2.001], [0.0, 0.0, 2.001], [-2.001, -4.406, 2.001], [-8.004, -7.021, 4.002], [-6.003, 2.857, 4.002], [-8.004, -1.308, 4.002], [-10.005, -2.857, 4.002], [-4.002, -7.021, 4.002], [-6.003, -8.57, 4.002], [-4.002, -1.308, 4.002], [-6.003, -2.857, 4.002], [-8.004, 4.406, 4.002], [-2.001, -2.857, 4.002], [-8.004, -5.714, 6.003], [-6.003, 1.308, 6.003], [-8.004, 0.0, 6.003], [-10.005, -4.406, 6.003], [-4.002, -5.714, 6.003], [-2.001, 1.308, 6.003], [-4.002, 0.0, 6.003], [-6.003, -4.406, 6.003], [0.0, 0.0, 6.003], [-2.001, -4.406, 6.003], [-3.99, -7.045, 7.987], [-7.967, 4.403, 7.998], [-8.021, -1.311, 8.019], [-7.982, -7.001, 8.028], [-4.031, -1.277, 8.01], [-2.014, -2.782, 7.948], [-5.987, -8.548, 7.965], [-6.013, -2.853, 8.002], [-5.973, 2.859, 8.003], [-10.004, -2.923, 8.076], [-2.103, -4.456, 9.823], [-8.067, 0.057, 9.985], [-4.084, -5.756, 9.986], [-1.936, 1.275, 9.888], [-3.94, 0.058, 10.001], [-8.019, 5.624, 10.052], [-7.901, -5.747, 10.079], [-5.993, -4.324, 10.052], [-5.992, 1.328, 10.037], [-9.959, -4.493, 10.154], [-9.914, -2.616, 11.884], [-5.884, 2.978, 11.938], [-8.299, 4.155, 11.987], [-2.379, -3.292, 11.962], [-4.021, -7.002, 11.998], [-7.68, -7.058, 12.118], [-5.916, -2.658, 12.03], [-7.906, -0.907, 12.137], [-5.777, -8.894, 12.048], [-3.88, -0.957, 12.117], [-1.924, -1.236, 13.954], [-5.935, 1.526, 14.452], [-8.032, -4.097, 14.516], [-11.038, -3.148, 14.644], [-4.984, -5.069, 14.669], [-10.008, -0.255, 14.679], [-4.048, -6.91, 14.694], [-8.011, 5.465, 14.677], [-2.901, 0.606, 14.7], [-4.742, -0.322, 14.679], [-7.067, -6.049, 14.576], [-9.085, -6.948, 14.765], [-5.928, -7.872, 14.755], [-8.919, 2.576, 14.666], [-7.123, 3.566, 14.549], [-7.9, 0.467, 14.545], [-6.785, -1.312, 14.753], [-8.886, -2.078, 14.63], [-3.822, -2.2, 14.795], [-5.011, -9.886, 14.734], [-2.734, -3.997, 14.778], [-3.992, 2.676, 14.711], [-6.099, -3.317, 14.778], [-9.951, -5.027, 14.78], [-5.866, 1.711, 16.616], [-9.83, -0.18, 16.925], [-7.876, -4.005, 16.798], [-5.074, -5.155, 16.919], [-11.079, -3.257, 16.838], [-3.005, 0.504, 16.907], [-9.046, -7.111, 16.972], [-7.926, 5.548, 16.897], [-7.055, -1.375, 16.889], [-5.887, -7.756, 16.943], [-9.006, 2.503, 16.904], [-7.772, 0.68, 16.72], [-7.076, 3.509, 16.769], [-9.153, -2.229, 16.797], [-3.814, -2.079, 16.952], [-7.151, -6.022, 16.744], [-3.78, 2.548, 16.816], [-5.095, -0.31, 16.809], [-3.795, -6.921, 16.847], [-9.814, -5.052, 16.831], [-5.145, -9.783, 16.86], [-3.11, -4.134, 16.94], [-5.763, -3.116, 16.887], [-1.798, -1.238, 16.823], [-8.048, 0.608, 18.915], [-4.817, -0.272, 18.955], [-2.013, -1.348, 19.062], [-8.826, -2.126, 18.979], [-6.071, -3.138, 19.021], [-2.857, -3.985, 19.056], [-10.062, -5.138, 18.988], [-6.835, -5.951, 18.959], [-4.033, -7.067, 18.993], [-6.804, 3.581, 19.013], [-4.073, 2.589, 19.002], [-4.864, -9.701, 18.993], [-8.055, 5.406, 19.143], [-8.834, -6.861, 19.203], [-6.065, -7.934, 19.192], [-8.821, 2.574, 19.168], [-5.995, 1.566, 19.03], [-2.874, 0.701, 19.162], [-10.063, -0.305, 19.162], [-6.85, -1.152, 19.126], [-4.064, -2.238, 19.214], [-10.822, -3.147, 19.131], [-8.029, -4.132, 19.108], [-4.854, -5.014, 19.19], [-6.861, -1.154, 21.368], [-4.084, -2.255, 21.436], [-8.836, 2.58, 21.455], [-8.051, -4.097, 21.402], [-4.849, -5.056, 21.405], [-10.112, -0.343, 21.382], [-8.814, -6.889, 21.426], [-6.068, -8.023, 21.39], [-10.817, -3.099, 21.376], [-6.081, 1.585, 21.331], [-2.88, 0.73, 21.391], [-8.058, 5.344, 21.384], [-6.842, 3.576, 21.182], [-4.092, 2.535, 21.171], [-4.861, -9.812, 21.297], [-8.051, 0.622, 21.232], [-4.85, -0.235, 21.198], [-2.037, -1.299, 21.31], [-8.863, -2.112, 21.189], [-6.055, -3.196, 21.204], [-2.888, -4.064, 21.396], [-10.014, -5.083, 21.258], [-6.853, -5.97, 21.236], [-4.063, -7.059, 21.186]]}}, {"contact_face": "(111)", "contact_strains_percent": [2.9, -4.1], "area_angstrom2": 91.5, "formula": "Ga24In29N55Nb57P52", "electron_barrier_eV": 1.0, "hole_barrier_eV": 0.73, "interface_energy_J_per_m2": 1.3, "rough_electron_barriers_at_the_semiconductors_upper_and_lower_faces_from_the_field_in_its_middle_eV": [0.83, 1.17], "k_mesh": [4, 2, 1], "largest_force_eV_per_angstrom": 0.118, "relaxation_settled": true, "thickest_mixed_layer_angstrom": 0.0, "contact_atoms": 112, "contact_atoms_over_3.6_angstrom_from_the_semiconductors": 79, "structure_from_the_learned_potential": {"lattice_angstrom": [[8.004, 0.0, 0.0], [0.0, 11.427, 0.0], [-1.1, 0.203, 40.887]], "species": ["Nb", "Nb", "Nb", "Nb", "Nb", "Nb", "Nb", "Nb", "Nb", "Nb", "Nb", "N", "N", "N", "N", "N", "N", "N", "N", "N", "N", "N", "Nb", "Nb", "Nb", "Nb", "Nb", "Nb", "In", "In", "P", "P", "In", "In", "P", "P", "In", "P", "P", "P", "Ga", "Ga", "P", "Ga", "Ga", "In", "In", "In", "P", "In", "P", "P", "P", "Ga", "P", "Ga", "P", "Ga", "P", "Ga", "P", "P", "In", "P", "In", "P", "In", "P", "In", "Ga", "P", "Ga", "P", "Ga", "P", "Ga", "P", "P", "In", "P", "In", "P", "In", "P", "In", "Ga", "P", "Ga", "P", "Ga", "P", "Ga", "P", "P", "In", "P", "In", "P", "In", "P", "In", "Ga", "P", "Ga", "P", "Ga", "P", "Ga", "P", "P", "P", "P", "P", "In", "In", "In", "In", "Ga", "Ga", "P", "P", "Ga", "Ga", "P", "P", "P", "P", "In", "In", "P", "P", "In", "In", "Nb", "Nb", "Nb", "Nb", "Nb", "Nb", "Nb", "N", "N", "N", "N", "N", "N", "N", "N", "N", "N", "N", "Nb", "Nb", "Nb", "Nb", "Nb", "Nb", "Nb", "Nb", "Nb", "Nb", "Nb", "N", "N", "N", "N", "N", "N", "N", "N", "N", "N", "N", "Nb", "Nb", "Nb", "Nb", "Nb", "Nb", "Nb", "Nb", "Nb", "Nb", "Nb", "N", "N", "N", "N", "N", "N", "N", "N", "N", "N", "N", "Nb", "Nb", "Nb", "Nb", "Nb", "Nb", "Nb", "Nb", "Nb", "Nb", "Nb", "N", "N", "N", "N", "N", "N", "N", "N", "N", "N", "N"], "cartesian_positions_angstrom": [[5.023, 1.296, -16.721], [5.851, 4.523, -16.611], [1.419, 8.641, -16.619], [0.61, 5.456, -16.641], [2.284, 11.793, -16.591], [3.556, 6.464, -16.564], [7.209, 10.516, -16.613], [6.608, 7.529, -16.564], [0.048, 2.199, -16.523], [2.842, 3.244, -16.563], [4.305, 9.467, -16.511], [1.127, 3.69, -15.471], [4.775, 7.836, -15.439], [0.404, 0.519, -15.449], [5.498, 10.93, -15.486], [6.308, 2.671, -15.471], [3.976, 4.731, -15.387], [3.346, 1.66, -15.272], [1.903, 6.832, -15.437], [7.022, 5.822, -15.183], [2.662, 9.988, -15.314], [7.693, 8.914, -15.244], [5.206, 6.097, -14.328], [4.65, 3.068, -14.364], [0.918, 10.379, -14.324], [3.958, 11.384, -14.306], [0.362, 7.176, -14.264], [7.545, 4.019, -14.212], [1.523, 1.582, -12.736], [6.326, 1.39, -12.579], [5.591, 4.434, -12.477], [0.623, 5.378, -12.377], [5.92, 8.315, -12.284], [1.94, 8.463, -12.086], [3.98, 10.093, -12.083], [7.791, 10.2, -12.028], [2.957, 4.151, -11.887], [1.979, 1.258, -10.107], [5.949, 7.014, -10.048], [6.004, 1.228, -10.037], [0.041, 5.879, -10.042], [3.988, 11.358, -10.018], [2.048, 7.169, -9.911], [7.998, 11.36, -9.897], [3.953, 5.71, -9.863], [1.976, 2.821, -8.074], [6.024, 2.851, -8.073], [5.986, 8.534, -8.037], [0.012, 4.435, -8.091], [2.025, 8.65, -7.919], [4.029, 10.135, -7.974], [7.983, 10.08, -7.93], [3.992, 4.364, -7.942], [8.004, 0.0, -6.003], [6.003, 7.021, -6.003], [8.004, 5.714, -6.003], [6.003, 1.308, -6.003], [4.002, 0.0, -6.003], [2.001, 7.021, -6.003], [4.002, 5.714, -6.003], [2.001, 1.308, -6.003], [8.004, 10.119, -4.002], [6.003, 8.57, -4.002], [8.004, 4.406, -4.002], [6.003, 2.857, -4.002], [4.002, 10.119, -4.002], [2.001, 8.57, -4.002], [4.002, 4.406, -4.002], [2.001, 2.857, -4.002], [8.004, 0.0, -2.001], [6.003, 7.021, -2.001], [8.004, 5.714, -2.001], [6.003, 1.308, -2.001], [4.002, 0.0, -2.001], [2.001, 7.021, -2.001], [4.002, 5.714, -2.001], [2.001, 1.308, -2.001], [8.004, 10.119, 0.0], [6.003, 8.57, 0.0], [8.004, 4.406, 0.0], [6.003, 2.857, 0.0], [4.002, 10.119, 0.0], [2.001, 8.57, 0.0], [4.002, 4.406, 0.0], [2.001, 2.857, 0.0], [8.004, 0.0, 2.001], [6.003, 7.021, 2.001], [8.004, 5.714, 2.001], [6.003, 1.308, 2.001], [4.002, 0.0, 2.001], [2.001, 7.021, 2.001], [4.002, 5.714, 2.001], [2.001, 1.308, 2.001], [8.004, 10.119, 4.002], [6.003, 8.57, 4.002], [8.004, 4.406, 4.002], [6.003, 2.857, 4.002], [4.002, 10.119, 4.002], [2.001, 8.57, 4.002], [4.002, 4.406, 4.002], [2.001, 2.857, 4.002], [8.004, 0.0, 6.003], [6.003, 7.021, 6.003], [8.004, 5.714, 6.003], [6.003, 1.308, 6.003], [4.002, 0.0, 6.003], [2.001, 7.021, 6.003], [4.002, 5.714, 6.003], [2.001, 1.308, 6.003], [4.012, 4.365, 7.972], [7.965, 4.343, 7.993], [3.979, 10.157, 8.003], [0.03, 10.164, 8.047], [6.003, 8.672, 7.922], [2.009, 8.596, 7.996], [1.998, 2.836, 8.035], [5.972, 2.788, 8.038], [7.944, 5.815, 9.829], [4.09, 5.702, 9.917], [5.986, 7.147, 9.884], [2.038, 6.945, 9.893], [3.957, 11.35, 10.062], [7.989, 11.403, 10.11], [5.962, 1.245, 10.055], [2.01, 1.326, 10.117], [4.388, 4.465, 12.021], [3.582, 10.07, 12.158], [2.068, 2.835, 12.167], [6.108, 8.303, 12.158], [7.804, 5.5, 12.252], [7.817, 10.355, 12.254], [6.093, 2.481, 12.285], [1.725, 7.301, 12.374], [1.757, 10.107, 13.984], [6.136, 5.995, 14.09], [3.878, 8.229, 14.084], [0.204, 3.822, 14.122], [4.576, 11.159, 14.136], [3.155, 4.768, 14.21], [7.452, 0.728, 14.195], [5.194, 9.466, 15.079], [2.86, 11.503, 15.174], [7.221, 7.29, 15.192], [4.315, 6.342, 15.21], [6.484, 4.249, 15.222], [0.654, 2.051, 15.225], [1.427, 5.232, 15.193], [3.608, 3.183, 15.292], [2.12, 8.459, 15.267], [5.796, 1.135, 15.332], [0.038, 10.477, 15.339], [0.295, 8.561, 16.358], [4.002, 1.501, 16.38], [2.509, 6.675, 16.388], [5.533, 7.872, 16.488], [1.75, 3.407, 16.446], [1.245, 0.472, 16.54], [7.8, 5.584, 16.431], [6.208, 10.718, 16.44], [6.972, 2.617, 16.535], [4.857, 4.553, 16.56], [3.438, 9.753, 16.529], [1.622, 10.071, 17.702], [6.818, 9.168, 17.83], [3.708, 7.909, 17.774], [2.417, 1.916, 17.878], [7.398, 0.717, 17.726], [4.564, 11.21, 17.851], [3.012, 4.906, 17.719], [0.184, 3.917, 17.914], [5.192, 2.745, 17.806], [0.899, 7.027, 17.855], [6.034, 6.04, 17.674], [0.581, 2.029, 19.056], [5.811, 1.136, 19.198], [2.702, 11.493, 19.035], [1.437, 5.27, 19.222], [6.304, 4.27, 19.006], [3.605, 3.347, 19.194], [2.132, 8.55, 19.163], [7.037, 7.379, 19.022], [4.306, 6.175, 19.035], [8.05, 10.548, 19.166], [4.95, 9.321, 18.977], [1.188, 0.537, 20.524], [6.169, 10.712, 20.254], [3.408, 9.942, 20.386], [1.789, 3.416, 20.381], [6.972, 2.656, 20.38], [3.961, 1.424, 20.282], [2.605, 6.733, 20.294], [7.562, 5.637, 20.243], [4.808, 4.656, 20.569], [0.295, 8.644, 20.368], [5.456, 7.702, 20.451], [0.161, 4.068, 21.65], [5.188, 2.756, 21.624], [2.438, 1.86, 21.797], [0.848, 6.867, 21.604], [6.062, 5.998, 21.809], [2.916, 4.966, 21.591], [1.566, 10.074, 21.546], [6.713, 9.259, 21.752], [3.651, 8.114, 21.563], [7.304, 0.772, 21.555], [4.61, 11.265, 21.696], [0.564, 2.187, 22.861], [5.738, 1.132, 23.035], [2.792, 11.428, 22.91], [1.288, 5.247, 23.068], [6.399, 4.144, 22.944], [3.57, 3.391, 22.977], [1.977, 8.364, 22.922], [7.223, 7.488, 22.933], [4.204, 6.404, 22.899], [7.965, 10.625, 22.958], [4.878, 9.353, 22.944]]}, "structure_relaxed_in_r2scan": {"lattice_angstrom": [[8.004, 0.0, 0.0], [0.0, 11.427, 0.0], [-1.082, 0.179, 40.891]], "species": ["Nb", "Nb", "Nb", "Nb", "Nb", "Nb", "Nb", "Nb", "Nb", "Nb", "Nb", "N", "N", "N", "N", "N", "N", "N", "N", "N", "N", "N", "Nb", "Nb", "Nb", "Nb", "Nb", "Nb", "In", "In", "P", "P", "In", "In", "P", "P", "In", "P", "P", "P", "Ga", "Ga", "P", "Ga", "Ga", "In", "In", "In", "P", "In", "P", "P", "P", "Ga", "P", "Ga", "P", "Ga", "P", "Ga", "P", "P", "In", "P", "In", "P", "In", "P", "In", "Ga", "P", "Ga", "P", "Ga", "P", "Ga", "P", "P", "In", "P", "In", "P", "In", "P", "In", "Ga", "P", "Ga", "P", "Ga", "P", "Ga", "P", "P", "In", "P", "In", "P", "In", "P", "In", "Ga", "P", "Ga", "P", "Ga", "P", "Ga", "P", "P", "P", "P", "P", "In", "In", "In", "In", "Ga", "Ga", "P", "P", "Ga", "Ga", "P", "P", "P", "P", "In", "In", "P", "P", "In", "In", "Nb", "Nb", "Nb", "Nb", "Nb", "Nb", "Nb", "N", "N", "N", "N", "N", "N", "N", "N", "N", "N", "N", "Nb", "Nb", "Nb", "Nb", "Nb", "Nb", "Nb", "Nb", "Nb", "Nb", "Nb", "N", "N", "N", "N", "N", "N", "N", "N", "N", "N", "N", "Nb", "Nb", "Nb", "Nb", "Nb", "Nb", "Nb", "Nb", "Nb", "Nb", "Nb", "N", "N", "N", "N", "N", "N", "N", "N", "N", "N", "N", "Nb", "Nb", "Nb", "Nb", "Nb", "Nb", "Nb", "Nb", "Nb", "Nb", "Nb", "N", "N", "N", "N", "N", "N", "N", "N", "N", "N", "N"], "cartesian_positions_angstrom": [[5.093, 1.353, -16.73], [5.873, 4.494, -16.694], [1.531, 8.679, -16.583], [0.637, 5.471, -16.735], [2.298, 11.77, -16.57], [3.598, 6.433, -16.608], [7.294, 10.47, -16.588], [6.661, 7.55, -16.566], [0.102, 2.124, -16.513], [2.919, 3.248, -16.606], [4.34, 9.428, -16.506], [1.12, 3.68, -15.568], [4.802, 7.856, -15.436], [0.431, 0.481, -15.408], [5.513, 10.939, -15.524], [6.365, 2.736, -15.46], [4.016, 4.721, -15.413], [3.401, 1.689, -15.276], [1.915, 6.809, -15.477], [7.104, 5.768, -15.274], [2.743, 9.957, -15.282], [7.751, 8.875, -15.226], [5.299, 6.119, -14.417], [4.719, 3.134, -14.342], [1.026, 10.368, -14.277], [4.016, 11.439, -14.317], [0.414, 7.16, -14.272], [7.675, 4.023, -14.151], [1.461, 1.546, -12.779], [6.317, 1.365, -12.573], [5.589, 4.51, -12.473], [0.641, 5.317, -12.323], [5.926, 8.273, -12.327], [1.956, 8.433, -12.069], [3.98, 10.066, -12.088], [7.78, 10.176, -12.015], [2.975, 3.952, -11.811], [1.975, 1.262, -10.138], [5.946, 7.018, -10.048], [5.994, 1.234, -10.033], [0.041, 5.88, -9.997], [3.983, 11.354, -10.04], [2.051, 7.148, -9.905], [7.982, 11.356, -9.902], [3.96, 5.687, -9.875], [1.975, 2.804, -8.079], [6.015, 2.853, -8.065], [5.98, 8.535, -8.035], [0.014, 4.416, -8.072], [2.029, 8.647, -7.916], [4.025, 10.137, -7.985], [7.983, 10.073, -7.933], [3.984, 4.354, -7.935], [8.004, 0.0, -6.003], [6.003, 7.021, -6.003], [8.004, 5.714, -6.003], [6.003, 1.308, -6.003], [4.002, 0.0, -6.003], [2.001, 7.021, -6.003], [4.002, 5.714, -6.003], [2.001, 1.308, -6.003], [8.004, 10.119, -4.002], [6.003, 8.57, -4.002], [8.004, 4.406, -4.002], [6.003, 2.857, -4.002], [4.002, 10.119, -4.002], [2.001, 8.57, -4.002], [4.002, 4.406, -4.002], [2.001, 2.857, -4.002], [8.004, 0.0, -2.001], [6.003, 7.021, -2.001], [8.004, 5.714, -2.001], [6.003, 1.308, -2.001], [4.002, 0.0, -2.001], [2.001, 7.021, -2.001], [4.002, 5.714, -2.001], [2.001, 1.308, -2.001], [8.004, 10.119, 0.0], [6.003, 8.57, 0.0], [8.004, 4.406, 0.0], [6.003, 2.857, 0.0], [4.002, 10.119, 0.0], [2.001, 8.57, 0.0], [4.002, 4.406, 0.0], [2.001, 2.857, 0.0], [8.004, 0.0, 2.001], [6.003, 7.021, 2.001], [8.004, 5.714, 2.001], [6.003, 1.308, 2.001], [4.002, 0.0, 2.001], [2.001, 7.021, 2.001], [4.002, 5.714, 2.001], [2.001, 1.308, 2.001], [8.004, 10.119, 4.002], [6.003, 8.57, 4.002], [8.004, 4.406, 4.002], [6.003, 2.857, 4.002], [4.002, 10.119, 4.002], [2.001, 8.57, 4.002], [4.002, 4.406, 4.002], [2.001, 2.857, 4.002], [8.004, 0.0, 6.003], [6.003, 7.021, 6.003], [8.004, 5.714, 6.003], [6.003, 1.308, 6.003], [4.002, 0.0, 6.003], [2.001, 7.021, 6.003], [4.002, 5.714, 6.003], [2.001, 1.308, 6.003], [4.024, 4.365, 7.984], [7.967, 4.349, 8.008], [3.98, 10.154, 7.999], [0.036, 10.156, 8.043], [6.006, 8.674, 7.915], [2.017, 8.591, 7.992], [2.003, 2.843, 8.033], [5.983, 2.784, 8.038], [7.952, 5.823, 9.868], [4.114, 5.697, 9.945], [5.999, 7.167, 9.891], [2.056, 6.942, 9.894], [3.969, 11.361, 10.059], [7.997, 11.385, 10.122], [5.979, 1.236, 10.041], [2.007, 1.323, 10.1], [4.454, 4.481, 12.047], [3.592, 10.177, 12.193], [2.058, 2.809, 12.149], [6.115, 8.335, 12.161], [7.841, 5.513, 12.284], [7.865, 10.354, 12.297], [6.06, 2.408, 12.295], [1.833, 7.247, 12.372], [1.796, 10.09, 14.052], [6.16, 6.037, 14.158], [3.89, 8.26, 14.073], [0.182, 3.788, 14.1], [4.563, 11.17, 14.202], [3.148, 4.824, 14.188], [7.465, 0.756, 14.233], [5.172, 9.512, 15.17], [2.922, 11.551, 15.292], [7.256, 7.341, 15.191], [4.32, 6.4, 15.174], [6.513, 4.277, 15.243], [0.706, 2.041, 15.266], [1.43, 5.247, 15.19], [3.653, 3.175, 15.184], [2.107, 8.47, 15.289], [5.793, 1.104, 15.36], [0.085, 10.512, 15.346], [0.232, 8.618, 16.367], [4.059, 1.695, 16.422], [2.54, 6.762, 16.394], [5.536, 7.868, 16.491], [1.808, 3.421, 16.39], [1.29, 0.438, 16.594], [7.854, 5.617, 16.454], [6.28, 10.734, 16.497], [6.938, 2.61, 16.433], [4.762, 4.594, 16.492], [3.399, 9.763, 16.597], [1.573, 10.023, 17.768], [6.759, 9.13, 17.895], [3.761, 7.901, 17.803], [2.451, 1.894, 17.868], [7.422, 0.79, 17.761], [4.584, 11.204, 17.871], [3.029, 4.93, 17.648], [0.185, 3.86, 17.84], [5.27, 2.846, 17.841], [0.945, 7.072, 17.834], [6.04, 6.032, 17.613], [0.639, 2.009, 19.099], [5.809, 1.102, 19.255], [2.737, 11.48, 19.05], [1.529, 5.221, 19.144], [6.349, 4.381, 19.046], [3.571, 3.377, 19.188], [2.235, 8.536, 19.208], [7.103, 7.327, 19.06], [4.338, 6.129, 19.01], [8.06, 10.579, 19.178], [4.925, 9.334, 19.099], [1.234, 0.541, 20.531], [6.199, 10.721, 20.285], [3.377, 9.98, 20.456], [1.824, 3.435, 20.41], [7.006, 2.668, 20.319], [3.975, 1.465, 20.313], [2.643, 6.738, 20.277], [7.665, 5.593, 20.221], [4.815, 4.615, 20.562], [0.366, 8.686, 20.335], [5.534, 7.64, 20.394], [0.213, 4.05, 21.608], [5.282, 2.746, 21.629], [2.501, 1.875, 21.869], [0.85, 6.86, 21.582], [6.09, 5.986, 21.811], [2.939, 5.036, 21.591], [1.553, 10.105, 21.576], [6.721, 9.21, 21.723], [3.833, 8.146, 21.522], [7.364, 0.851, 21.546], [4.651, 11.31, 21.72], [0.613, 2.178, 22.88], [5.824, 1.078, 23.057], [2.824, 11.43, 22.928], [1.34, 5.224, 23.046], [6.479, 4.114, 22.908], [3.641, 3.407, 22.929], [2.088, 8.37, 22.864], [7.284, 7.535, 22.954], [4.259, 6.42, 22.887], [7.964, 10.582, 22.941], [4.923, 9.389, 22.965]]}}, {"contact_face": "(100)", "contact_strains_percent": [5.1, -0.6], "area_angstrom2": 91.5, "formula": "Ga24In28N63Nb63P52", "electron_barrier_eV": 0.93, "hole_barrier_eV": 0.8, "interface_energy_J_per_m2": 1.42, "rough_electron_barriers_at_the_semiconductors_upper_and_lower_faces_from_the_field_in_its_middle_eV": [1.02, 0.84], "k_mesh": [4, 4, 1], "largest_force_eV_per_angstrom": 0.118, "relaxation_settled": true, "thickest_mixed_layer_angstrom": 0.0, "contact_atoms": 126, "contact_atoms_over_3.6_angstrom_from_the_semiconductors": 93, "structure_from_the_learned_potential": {"lattice_angstrom": [[8.004, 5.714, 0.0], [-8.004, 5.714, 0.0], [1.665, 2.49, 42.361]], "species": ["N", "N", "N", "N", "N", "N", "N", "N", "Nb", "N", "Nb", "Nb", "Nb", "Nb", "Nb", "Nb", "Nb", "Nb", "Nb", "Nb", "Nb", "Nb", "N", "Nb", "Nb", "N", "Nb", "N", "Nb", "N", "Nb", "N", "N", "N", "N", "N", "P", "In", "P", "In", "P", "P", "In", "In", "P", "P", "Ga", "P", "Ga", "P", "Ga", "Ga", "In", "In", "In", "In", "P", "P", "P", "P", "Ga", "P", "Ga", "P", "Ga", "P", "Ga", "P", "P", "In", "P", "In", "P", "In", "P", "In", "Ga", "P", "Ga", "P", "Ga", "P", "Ga", "P", "P", "In", "P", "In", "P", "In", "P", "In", "Ga", "P", "Ga", "P", "Ga", "P", "Ga", "P", "P", "In", "P", "In", "P", "In", "P", "In", "Ga", "P", "Ga", "P", "Ga", "P", "Ga", "P", "P", "P", "P", "P", "In", "In", "In", "In", "Ga", "Ga", "P", "Ga", "P", "Ga", "P", "P", "In", "In", "P", "P", "P", "In", "In", "P", "N", "N", "N", "N", "Nb", "N", "Nb", "N", "N", "Nb", "Nb", "N", "Nb", "N", "Nb", "Nb", "Nb", "Nb", "Nb", "Nb", "Nb", "Nb", "Nb", "Nb", "Nb", "Nb", "Nb", "N", "N", "N", "N", "N", "N", "N", "N", "N", "Nb", "Nb", "Nb", "Nb", "Nb", "Nb", "Nb", "Nb", "Nb", "N", "N", "N", "N", "N", "N", "N", "N", "N", "Nb", "Nb", "Nb", "Nb", "Nb", "Nb", "Nb", "Nb", "Nb", "N", "N", "N", "N", "N", "N", "N", "N", "N", "Nb", "Nb", "Nb", "Nb", "Nb", "Nb", "Nb", "Nb", "Nb", "N", "N", "N", "N", "N", "N", "N", "N", "N"], "cartesian_positions_angstrom": [[-0.396, 3.953, -16.815], [-1.459, 8.418, -16.805], [1.375, 6.651, -16.853], [2.148, 2.158, -16.775], [0.636, 10.987, -16.828], [3.066, 9.044, -16.803], [4.121, 4.529, -16.789], [5.731, 7.195, -16.816], [-2.71, 3.753, -16.804], [-2.914, 5.902, -16.729], [-3.628, 7.95, -16.836], [0.749, 8.81, -16.828], [-0.057, 1.637, -16.777], [1.862, 4.468, -16.825], [-5.137, 5.596, -16.827], [6.387, 4.955, -16.782], [-0.749, 6.219, -16.71], [3.539, 6.722, -16.787], [1.342, 6.589, -14.765], [-1.227, 8.407, -14.736], [2.317, 1.822, -14.729], [5.976, 7.057, -14.724], [-2.476, 3.678, -14.701], [3.337, 9.164, -14.677], [0.286, 10.882, -14.652], [-3.632, 8.005, -14.682], [3.865, 4.848, -14.648], [1.812, 4.407, -14.653], [-0.313, 4.302, -14.613], [0.888, 8.758, -14.659], [-3.185, 5.77, -14.606], [0.087, 1.679, -14.616], [6.142, 4.925, -14.619], [-5.385, 5.54, -14.633], [3.63, 6.924, -14.605], [-0.903, 6.308, -14.513], [-3.776, 4.559, -12.09], [-2.01, 2.676, -12.06], [0.036, 10.296, -12.017], [2.03, 2.831, -11.995], [3.977, 4.492, -12.007], [-0.026, 4.31, -11.987], [-2.006, 8.703, -11.918], [2.078, 8.835, -11.901], [2.007, 7.052, -10.076], [-2.004, 7.027, -10.03], [-0.016, 5.712, -10.085], [-5.988, 7.015, -9.972], [4.005, 5.727, -10.007], [6.001, 7.01, -9.938], [-4.01, 5.719, -9.992], [0.006, 11.454, -9.961], [2.002, 8.559, -8.016], [-2.005, 8.573, -8.007], [2.002, 2.873, -7.996], [-1.978, 2.887, -7.992], [0.017, 4.447, -8.024], [-3.998, 4.402, -8.0], [3.998, 4.418, -7.998], [0.006, 10.111, -7.986], [-4.002, 5.714, -6.003], [2.001, 7.021, -6.003], [8.004, 5.714, -6.003], [-2.001, 7.021, -6.003], [0.0, 5.714, -6.003], [6.003, 7.021, -6.003], [4.002, 5.714, -6.003], [-6.003, 7.021, -6.003], [-4.002, 4.406, -4.002], [2.001, 8.57, -4.002], [0.0, 10.119, -4.002], [-2.001, 8.57, -4.002], [0.0, 4.406, -4.002], [-2.001, 2.857, -4.002], [4.002, 4.406, -4.002], [2.001, 2.857, -4.002], [-4.002, 5.714, -2.001], [2.001, 7.021, -2.001], [8.004, 5.714, -2.001], [-2.001, 7.021, -2.001], [0.0, 5.714, -2.001], [6.003, 7.021, -2.001], [4.002, 5.714, -2.001], [-6.003, 7.021, -2.001], [-4.002, 4.406, 0.0], [2.001, 8.57, 0.0], [0.0, 10.119, 0.0], [-2.001, 8.57, 0.0], [0.0, 4.406, 0.0], [-2.001, 2.857, 0.0], [4.002, 4.406, 0.0], [2.001, 2.857, 0.0], [-4.002, 5.714, 2.001], [2.001, 7.021, 2.001], [8.004, 5.714, 2.001], [-2.001, 7.021, 2.001], [0.0, 5.714, 2.001], [6.003, 7.021, 2.001], [4.002, 5.714, 2.001], [-6.003, 7.021, 2.001], [-4.002, 4.406, 4.002], [2.001, 8.57, 4.002], [0.0, 10.119, 4.002], [-2.001, 8.57, 4.002], [0.0, 4.406, 4.002], [-2.001, 2.857, 4.002], [4.002, 4.406, 4.002], [2.001, 2.857, 4.002], [-4.002, 5.714, 6.003], [2.001, 7.021, 6.003], [8.004, 5.714, 6.003], [-2.001, 7.021, 6.003], [0.0, 5.714, 6.003], [6.003, 7.021, 6.003], [4.002, 5.714, 6.003], [-6.003, 7.021, 6.003], [-0.004, 10.111, 7.987], [-4.01, 4.398, 7.998], [3.995, 4.418, 7.996], [0.01, 4.442, 8.023], [-1.988, 2.886, 7.992], [1.999, 2.875, 7.994], [-2.012, 8.568, 8.011], [1.991, 8.553, 8.02], [-0.01, 11.459, 9.962], [-4.026, 5.71, 9.996], [5.98, 7.006, 9.934], [3.991, 5.712, 10.016], [-6.002, 7.012, 9.96], [-0.028, 5.694, 10.091], [-2.015, 7.008, 10.023], [1.993, 7.038, 10.076], [2.057, 8.844, 11.871], [-1.994, 8.68, 11.913], [-0.033, 4.295, 11.996], [3.969, 4.452, 12.002], [0.015, 10.296, 12.007], [2.018, 2.798, 11.994], [-2.028, 2.674, 12.049], [-3.801, 4.554, 12.097], [-0.986, 6.241, 14.587], [3.536, 6.905, 14.548], [6.072, 4.901, 14.582], [-5.468, 5.498, 14.636], [-0.328, 4.23, 14.637], [0.017, 1.689, 14.624], [-3.277, 5.747, 14.668], [1.789, 4.398, 14.677], [0.778, 8.722, 14.656], [3.883, 4.858, 14.644], [0.203, 10.847, 14.649], [-3.658, 7.956, 14.682], [3.252, 9.09, 14.685], [-2.573, 3.647, 14.715], [5.826, 7.108, 14.724], [-5.754, 7.519, 14.742], [1.218, 6.564, 14.756], [-1.364, 8.338, 14.766], [3.645, 6.915, 16.756], [-0.782, 6.136, 16.78], [6.295, 4.872, 16.738], [-0.029, 1.559, 16.747], [-5.297, 5.642, 16.827], [1.629, 4.421, 16.825], [0.676, 8.72, 16.808], [-2.779, 3.507, 16.821], [-3.711, 7.894, 16.83], [-3.03, 5.76, 16.796], [2.086, 2.164, 16.816], [3.97, 4.591, 16.797], [0.518, 10.882, 16.863], [1.413, 6.611, 16.816], [2.952, 9.098, 16.803], [5.823, 7.075, 16.858], [-0.51, 3.861, 16.817], [-1.53, 8.337, 16.863], [-0.374, 4.079, 19.011], [1.207, 6.338, 18.98], [3.225, 8.96, 19.016], [2.305, 1.917, 19.0], [3.973, 4.675, 19.007], [5.604, 7.208, 19.042], [-3.291, 5.93, 18.995], [-1.318, 8.545, 19.057], [0.292, 10.821, 19.068], [-5.472, 5.387, 19.016], [-3.541, 8.189, 19.025], [6.108, 5.019, 18.945], [-2.599, 3.748, 19.016], [-1.047, 6.271, 19.004], [0.954, 8.608, 19.008], [-0.033, 1.71, 19.027], [1.843, 4.144, 19.028], [3.396, 6.788, 18.988], [1.604, 4.39, 21.193], [3.628, 6.92, 21.178], [-2.784, 3.454, 21.167], [-3.682, 7.913, 21.166], [6.312, 4.798, 21.101], [0.048, 1.559, 21.226], [-0.779, 6.071, 21.167], [0.705, 8.704, 21.146], [-5.33, 5.686, 21.164], [-3.057, 5.729, 21.182], [-1.468, 8.263, 21.25], [0.526, 10.844, 21.24], [-0.539, 3.796, 21.178], [1.401, 6.592, 21.155], [2.961, 9.111, 21.184], [2.13, 2.192, 21.166], [3.994, 4.589, 21.19], [5.86, 6.994, 21.2], [4.065, 4.598, 23.418], [5.564, 7.159, 23.375], [-0.404, 4.074, 23.342], [-1.507, 8.394, 23.458], [0.466, 11.053, 23.392], [2.058, 1.898, 23.343], [1.181, 6.338, 23.321], [3.19, 8.888, 23.349], [-3.143, 5.997, 23.356], [-0.995, 6.22, 23.332], [0.824, 8.677, 23.376], [-5.292, 5.415, 23.335], [1.838, 4.161, 23.355], [3.37, 6.684, 23.337], [-2.666, 3.726, 23.353], [-3.751, 8.13, 23.333], [6.26, 4.946, 23.293], [-0.208, 1.812, 23.375]]}, "structure_relaxed_in_r2scan": {"lattice_angstrom": [[8.004, 5.714, 0.0], [-8.004, 5.714, 0.0], [1.591, 2.306, 42.329]], "species": ["N", "N", "N", "N", "N", "N", "N", "N", "Nb", "N", "Nb", "Nb", "Nb", "Nb", "Nb", "Nb", "Nb", "Nb", "Nb", "Nb", "Nb", "Nb", "N", "Nb", "Nb", "N", "Nb", "N", "Nb", "N", "Nb", "N", "N", "N", "N", "N", "P", "In", "P", "In", "P", "P", "In", "In", "P", "P", "Ga", "P", "Ga", "P", "Ga", "Ga", "In", "In", "In", "In", "P", "P", "P", "P", "Ga", "P", "Ga", "P", "Ga", "P", "Ga", "P", "P", "In", "P", "In", "P", "In", "P", "In", "Ga", "P", "Ga", "P", "Ga", "P", "Ga", "P", "P", "In", "P", "In", "P", "In", "P", "In", "Ga", "P", "Ga", "P", "Ga", "P", "Ga", "P", "P", "In", "P", "In", "P", "In", "P", "In", "Ga", "P", "Ga", "P", "Ga", "P", "Ga", "P", "P", "P", "P", "P", "In", "In", "In", "In", "Ga", "Ga", "P", "Ga", "P", "Ga", "P", "P", "In", "In", "P", "P", "P", "In", "In", "P", "N", "N", "N", "N", "Nb", "N", "Nb", "N", "N", "Nb", "Nb", "N", "Nb", "N", "Nb", "Nb", "Nb", "Nb", "Nb", "Nb", "Nb", "Nb", "Nb", "Nb", "Nb", "Nb", "Nb", "N", "N", "N", "N", "N", "N", "N", "N", "N", "Nb", "Nb", "Nb", "Nb", "Nb", "Nb", "Nb", "Nb", "Nb", "N", "N", "N", "N", "N", "N", "N", "N", "N", "Nb", "Nb", "Nb", "Nb", "Nb", "Nb", "Nb", "Nb", "Nb", "N", "N", "N", "N", "N", "N", "N", "N", "N", "Nb", "Nb", "Nb", "Nb", "Nb", "Nb", "Nb", "Nb", "Nb", "N", "N", "N", "N", "N", "N", "N", "N", "N"], "cartesian_positions_angstrom": [[-0.196, 4.037, -16.84], [-1.22, 8.435, -16.815], [1.493, 6.701, -16.89], [2.284, 2.254, -16.874], [0.658, 11.127, -16.878], [3.288, 9.113, -16.845], [4.261, 4.561, -16.761], [5.802, 7.142, -16.901], [-2.328, 3.599, -16.873], [-2.806, 5.824, -16.778], [-3.479, 7.953, -16.856], [1.038, 8.921, -16.736], [-0.008, 1.874, -16.829], [2.054, 4.473, -16.866], [-5.092, 5.686, -16.759], [6.451, 5.018, -16.76], [-0.619, 6.187, -16.671], [3.662, 6.75, -16.806], [1.297, 6.61, -14.767], [-1.2, 8.59, -14.766], [2.392, 1.896, -14.762], [6.144, 7.189, -14.751], [-2.424, 3.716, -14.811], [3.248, 9.313, -14.726], [0.387, 10.848, -14.672], [-3.486, 8.076, -14.674], [3.962, 4.92, -14.67], [1.901, 4.441, -14.715], [-0.247, 4.397, -14.554], [1.04, 8.75, -14.503], [-3.169, 5.834, -14.671], [0.188, 1.773, -14.678], [6.204, 5.033, -14.57], [-5.379, 5.624, -14.548], [3.639, 6.966, -14.678], [-0.933, 6.423, -14.502], [-3.748, 4.472, -12.134], [-1.962, 2.572, -12.089], [0.021, 10.297, -12.021], [2.046, 2.754, -12.034], [3.897, 4.545, -11.999], [0.002, 4.306, -12.005], [-2.073, 8.889, -11.708], [2.073, 8.924, -11.745], [2.009, 7.036, -10.072], [-2.016, 7.002, -10.063], [-0.004, 5.693, -10.107], [-5.997, 6.993, -9.98], [4.018, 5.741, -9.973], [6.005, 7.018, -9.907], [-4.022, 5.678, -10.04], [-0.013, 11.46, -9.927], [2.002, 8.563, -8.007], [-2.016, 8.555, -8.009], [1.995, 2.862, -8.008], [-1.986, 2.901, -7.975], [0.013, 4.453, -8.039], [-4.006, 4.409, -8.009], [3.996, 4.404, -7.997], [-0.007, 10.097, -7.985], [-4.002, 5.714, -6.003], [2.001, 7.021, -6.003], [8.004, 5.714, -6.003], [-2.001, 7.021, -6.003], [0.0, 5.714, -6.003], [6.003, 7.021, -6.003], [4.002, 5.714, -6.003], [-6.003, 7.021, -6.003], [-4.002, 4.406, -4.002], [2.001, 8.57, -4.002], [0.0, 10.119, -4.002], [-2.001, 8.57, -4.002], [0.0, 4.406, -4.002], [-2.001, 2.857, -4.002], [4.002, 4.406, -4.002], [2.001, 2.857, -4.002], [-4.002, 5.714, -2.001], [2.001, 7.021, -2.001], [8.004, 5.714, -2.001], [-2.001, 7.021, -2.001], [0.0, 5.714, -2.001], [6.003, 7.021, -2.001], [4.002, 5.714, -2.001], [-6.003, 7.021, -2.001], [-4.002, 4.406, 0.0], [2.001, 8.57, 0.0], [0.0, 10.119, 0.0], [-2.001, 8.57, 0.0], [0.0, 4.406, 0.0], [-2.001, 2.857, 0.0], [4.002, 4.406, 0.0], [2.001, 2.857, 0.0], [-4.002, 5.714, 2.001], [2.001, 7.021, 2.001], [8.004, 5.714, 2.001], [-2.001, 7.021, 2.001], [0.0, 5.714, 2.001], [6.003, 7.021, 2.001], [4.002, 5.714, 2.001], [-6.003, 7.021, 2.001], [-4.002, 4.406, 4.002], [2.001, 8.57, 4.002], [0.0, 10.119, 4.002], [-2.001, 8.57, 4.002], [0.0, 4.406, 4.002], [-2.001, 2.857, 4.002], [4.002, 4.406, 4.002], [2.001, 2.857, 4.002], [-4.002, 5.714, 6.003], [2.001, 7.021, 6.003], [8.004, 5.714, 6.003], [-2.001, 7.021, 6.003], [0.0, 5.714, 6.003], [6.003, 7.021, 6.003], [4.002, 5.714, 6.003], [-6.003, 7.021, 6.003], [-0.002, 10.106, 7.993], [-4.007, 4.394, 8.004], [4.006, 4.428, 8.004], [0.022, 4.438, 8.025], [-1.983, 2.899, 7.976], [2.019, 2.882, 7.987], [-2.014, 8.564, 8.018], [1.994, 8.548, 8.026], [0.018, 11.494, 9.926], [-4.0, 5.695, 10.006], [5.994, 7.004, 9.902], [4.001, 5.718, 10.02], [-5.964, 7.01, 9.935], [-0.036, 5.672, 10.095], [-2.006, 7.008, 10.037], [1.98, 7.029, 10.106], [2.013, 8.942, 11.764], [-1.95, 8.696, 11.927], [0.018, 4.232, 11.986], [3.972, 4.453, 11.994], [-0.001, 10.366, 11.989], [2.072, 2.707, 12.029], [-2.012, 2.61, 12.045], [-3.8, 4.49, 12.146], [-1.06, 6.071, 14.432], [3.425, 6.853, 14.533], [6.054, 4.736, 14.602], [-5.49, 5.417, 14.696], [-0.38, 4.123, 14.545], [0.018, 1.579, 14.644], [-3.288, 5.613, 14.628], [1.767, 4.262, 14.745], [0.704, 8.581, 14.634], [3.978, 4.834, 14.597], [0.124, 10.754, 14.644], [-3.67, 7.884, 14.584], [3.234, 8.993, 14.727], [-2.564, 3.51, 14.726], [5.817, 6.964, 14.663], [-5.707, 7.442, 14.736], [1.137, 6.41, 14.769], [-1.571, 8.004, 14.712], [3.659, 6.85, 16.746], [-0.793, 5.963, 16.69], [6.303, 4.704, 16.793], [-0.044, 1.425, 16.74], [-5.236, 5.582, 16.883], [1.639, 4.339, 16.853], [0.658, 8.754, 16.746], [-2.79, 3.379, 16.792], [-3.681, 7.788, 16.807], [-3.006, 5.642, 16.784], [2.079, 2.063, 16.848], [3.964, 4.496, 16.78], [0.549, 10.842, 16.841], [1.39, 6.578, 16.803], [2.933, 9.005, 16.833], [5.842, 6.953, 16.836], [-0.476, 3.717, 16.794], [-1.454, 8.192, 16.842], [-0.329, 3.975, 18.982], [1.27, 6.252, 18.92], [3.206, 8.917, 19.0], [2.223, 1.782, 19.009], [3.92, 4.474, 18.943], [5.626, 7.197, 19.054], [-3.255, 5.807, 18.957], [-1.339, 8.439, 19.075], [0.214, 10.707, 18.993], [-5.486, 5.305, 19.02], [-3.608, 8.053, 19.014], [6.025, 4.929, 18.967], [-2.588, 3.675, 18.943], [-0.938, 6.094, 18.965], [0.9, 8.533, 18.976], [-0.042, 1.601, 19.01], [1.834, 3.995, 18.986], [3.474, 6.69, 18.983], [1.63, 4.318, 21.096], [3.616, 6.85, 21.208], [-2.754, 3.351, 21.06], [-3.638, 7.814, 21.201], [6.248, 4.681, 21.15], [0.054, 1.437, 21.23], [-0.782, 5.928, 21.244], [0.661, 8.646, 21.157], [-5.259, 5.588, 21.143], [-3.026, 5.634, 21.12], [-1.452, 8.117, 21.216], [0.518, 10.759, 21.15], [-0.503, 3.696, 21.127], [1.37, 6.523, 21.077], [2.976, 9.014, 21.116], [2.15, 2.078, 21.137], [3.942, 4.499, 21.138], [5.833, 6.902, 21.231], [4.11, 4.465, 23.3], [5.57, 7.091, 23.442], [-0.519, 3.999, 23.281], [-1.475, 8.407, 23.386], [0.447, 10.975, 23.335], [2.034, 1.803, 23.302], [1.137, 6.256, 23.234], [3.162, 8.758, 23.212], [-3.266, 5.884, 23.249], [-1.092, 6.192, 23.34], [0.862, 8.562, 23.346], [-5.35, 5.312, 23.347], [1.764, 4.085, 23.26], [3.372, 6.552, 23.308], [-2.72, 3.62, 23.277], [-3.712, 8.017, 23.374], [6.255, 4.949, 23.311], [-0.189, 1.731, 23.353]]}}, {"contact_face": "(111)", "contact_strains_percent": [5.8, -3.8], "area_angstrom2": 68.6, "formula": "Ga18In21N40Nb40P39", "electron_barrier_eV": 0.9, "hole_barrier_eV": 0.84, "interface_energy_J_per_m2": 1.28, "rough_electron_barriers_at_the_semiconductors_upper_and_lower_faces_from_the_field_in_its_middle_eV": [1.0, 0.79], "k_mesh": [6, 2, 1], "largest_force_eV_per_angstrom": 0.117, "relaxation_settled": true, "thickest_mixed_layer_angstrom": 0.0, "contact_atoms": 80, "contact_atoms_over_3.6_angstrom_from_the_semiconductors": 61, "structure_from_the_learned_potential": {"lattice_angstrom": [[0.0, 5.714, 0.0], [-12.006, 0.0, 0.0], [2.11, -2.411, 40.557]], "species": ["Nb", "Nb", "Nb", "Nb", "Nb", "Nb", "Nb", "Nb", "N", "N", "N", "N", "N", "N", "N", "N", "Nb", "Nb", "Nb", "Nb", "In", "P", "In", "P", "In", "P", "P", "P", "Ga", "Ga", "Ga", "P", "In", "In", "In", "P", "P", "P", "Ga", "P", "Ga", "P", "Ga", "P", "P", "In", "P", "In", "P", "In", "Ga", "P", "Ga", "P", "Ga", "P", "P", "In", "P", "In", "P", "In", "Ga", "P", "Ga", "P", "Ga", "P", "P", "In", "P", "In", "P", "In", "Ga", "P", "Ga", "P", "Ga", "P", "P", "P", "P", "In", "In", "In", "Ga", "P", "Ga", "Ga", "P", "P", "P", "In", "P", "P", "In", "In", "Nb", "Nb", "Nb", "Nb", "N", "N", "N", "N", "N", "N", "N", "N", "Nb", "Nb", "Nb", "Nb", "Nb", "Nb", "Nb", "Nb", "N", "N", "N", "N", "N", "N", "N", "N", "Nb", "Nb", "Nb", "Nb", "Nb", "Nb", "Nb", "Nb", "N", "N", "N", "N", "N", "N", "N", "N", "Nb", "Nb", "Nb", "Nb", "Nb", "Nb", "Nb", "Nb", "N", "N", "N", "N", "N", "N", "N", "N"], "cartesian_positions_angstrom": [[-1.871, 4.999, -16.623], [-10.808, 5.083, -16.529], [-5.012, 5.034, -16.506], [-7.874, 5.019, -16.535], [-6.344, 1.948, -16.354], [-9.478, 2.154, -16.319], [-0.4, 1.853, -16.361], [-3.41, 1.848, -16.306], [-1.883, 3.096, -15.376], [-10.963, 3.143, -15.322], [-9.428, 0.26, -15.284], [-4.884, 3.087, -15.264], [-7.886, 3.053, -15.225], [-3.386, 5.846, -15.226], [-0.382, 5.839, -15.224], [-6.359, 0.224, -15.094], [-0.358, 4.085, -14.274], [-3.419, 4.093, -14.268], [-8.008, 1.046, -14.139], [-6.504, 4.086, -14.149], [-9.726, 2.735, -12.354], [-8.068, 4.942, -12.294], [-6.121, 2.371, -11.993], [-4.392, 4.442, -12.036], [-2.003, 2.883, -12.028], [-11.798, 4.356, -11.907], [-1.999, 1.255, -10.111], [-9.97, 1.413, -10.061], [-8.048, 5.732, -10.006], [-11.907, 5.756, -9.981], [-4.018, 5.674, -9.973], [-6.005, 1.253, -9.824], [-1.97, 2.814, -8.049], [-10.014, 2.852, -8.005], [-6.014, 2.927, -7.939], [-8.034, 4.414, -8.018], [0.0, 4.419, -8.006], [-3.961, 4.381, -7.991], [-8.004, 0.0, -6.003], [-10.005, 1.308, -6.003], [-4.002, 0.0, -6.003], [-6.003, 1.308, -6.003], [0.0, 0.0, -6.003], [-2.001, 1.308, -6.003], [-8.004, 4.406, -4.002], [-10.005, 2.857, -4.002], [-4.002, 4.406, -4.002], [-6.003, 2.857, -4.002], [0.0, 4.406, -4.002], [-2.001, 2.857, -4.002], [-8.004, 0.0, -2.001], [-10.005, 1.308, -2.001], [-4.002, 0.0, -2.001], [-6.003, 1.308, -2.001], [0.0, 0.0, -2.001], [-2.001, 1.308, -2.001], [-8.004, 4.406, 0.0], [-10.005, 2.857, 0.0], [-4.002, 4.406, 0.0], [-6.003, 2.857, 0.0], [0.0, 4.406, 0.0], [-2.001, 2.857, 0.0], [-8.004, 0.0, 2.001], [-10.005, 1.308, 2.001], [-4.002, 0.0, 2.001], [-6.003, 1.308, 2.001], [0.0, 0.0, 2.001], [-2.001, 1.308, 2.001], [-8.004, 4.406, 4.002], [-10.005, 2.857, 4.002], [-4.002, 4.406, 4.002], [-6.003, 2.857, 4.002], [0.0, 4.406, 4.002], [-2.001, 2.857, 4.002], [-8.004, 0.0, 6.003], [-10.005, 1.308, 6.003], [-4.002, 0.0, 6.003], [-6.003, 1.308, 6.003], [0.0, 0.0, 6.003], [-2.001, 1.308, 6.003], [-3.988, 4.389, 7.99], [-8.035, 4.394, 7.988], [-11.994, 4.428, 8.009], [-1.965, 2.879, 7.981], [-6.028, 2.874, 7.998], [-10.019, 2.818, 8.05], [-3.942, 5.779, 9.91], [-6.021, 1.206, 9.917], [-0.028, 5.726, 10.022], [-8.076, 5.618, 10.042], [-1.985, 1.428, 10.027], [-10.032, 1.29, 10.072], [-8.044, 4.101, 11.956], [-5.841, 2.57, 11.962], [-0.063, 4.644, 12.136], [-3.871, 4.961, 12.159], [-2.027, 2.875, 12.184], [-10.31, 2.666, 12.254], [-2.869, 0.566, 14.098], [-4.225, 3.461, 14.147], [-11.679, 0.483, 14.26], [-7.412, 3.465, 14.258], [-4.251, 1.502, 15.194], [-1.205, 1.46, 15.182], [-5.85, 4.43, 15.138], [-7.3, 1.624, 15.222], [-2.689, 4.442, 15.166], [-11.712, 4.445, 15.26], [-10.3, 1.471, 15.341], [-8.768, 4.376, 15.365], [-7.245, 5.614, 16.286], [-11.786, 2.739, 16.327], [-4.344, 5.283, 16.459], [-2.677, 2.607, 16.32], [-1.305, 5.295, 16.503], [-5.687, 2.53, 16.389], [-8.887, 2.453, 16.444], [-10.176, 5.294, 16.564], [-7.266, 3.398, 17.775], [-5.772, 0.751, 17.71], [-10.306, 3.342, 17.795], [-8.686, 0.677, 17.736], [-1.254, 3.419, 17.81], [-11.803, 0.677, 17.747], [-4.193, 3.356, 17.75], [-2.79, 0.733, 17.656], [-10.24, 1.445, 19.088], [-8.815, 4.539, 18.936], [-1.295, 1.495, 19.123], [-11.685, 4.52, 18.913], [-4.215, 1.479, 19.114], [-2.834, 4.574, 18.913], [-7.283, 1.551, 19.138], [-5.709, 4.536, 18.856], [-8.797, 2.699, 20.26], [-7.24, 5.232, 20.269], [-11.734, 2.628, 20.186], [-10.305, 5.308, 20.387], [-2.786, 2.698, 20.26], [-1.254, 5.243, 20.273], [-5.738, 2.67, 20.184], [-4.291, 5.272, 20.369], [-11.846, 0.772, 21.456], [-10.312, 3.446, 21.668], [-2.73, 0.715, 21.411], [-1.198, 3.384, 21.584], [-5.81, 0.73, 21.427], [-4.337, 3.392, 21.669], [-8.738, 0.722, 21.406], [-7.219, 3.39, 21.627], [-10.245, 1.506, 22.76], [-8.767, 4.575, 22.751], [-1.351, 1.558, 22.836], [-11.827, 4.596, 22.79], [-4.283, 1.416, 22.81], [-2.732, 4.505, 22.748], [-7.262, 1.51, 22.845], [-5.799, 4.582, 22.822]]}, "structure_relaxed_in_r2scan": {"lattice_angstrom": [[0.0, 5.714, 0.0], [-12.006, 0.0, 0.0], [2.078, -2.536, 40.546]], "species": ["Nb", "Nb", "Nb", "Nb", "Nb", "Nb", "Nb", "Nb", "N", "N", "N", "N", "N", "N", "N", "N", "Nb", "Nb", "Nb", "Nb", "In", "P", "In", "P", "In", "P", "P", "P", "Ga", "Ga", "Ga", "P", "In", "In", "In", "P", "P", "P", "Ga", "P", "Ga", "P", "Ga", "P", "P", "In", "P", "In", "P", "In", "Ga", "P", "Ga", "P", "Ga", "P", "P", "In", "P", "In", "P", "In", "Ga", "P", "Ga", "P", "Ga", "P", "P", "In", "P", "In", "P", "In", "Ga", "P", "Ga", "P", "Ga", "P", "P", "P", "P", "In", "In", "In", "Ga", "P", "Ga", "Ga", "P", "P", "P", "In", "P", "P", "In", "In", "Nb", "Nb", "Nb", "Nb", "N", "N", "N", "N", "N", "N", "N", "N", "Nb", "Nb", "Nb", "Nb", "Nb", "Nb", "Nb", "Nb", "N", "N", "N", "N", "N", "N", "N", "N", "Nb", "Nb", "Nb", "Nb", "Nb", "Nb", "Nb", "Nb", "N", "N", "N", "N", "N", "N", "N", "N", "Nb", "Nb", "Nb", "Nb", "Nb", "Nb", "Nb", "Nb", "N", "N", "N", "N", "N", "N", "N", "N"], "cartesian_positions_angstrom": [[-1.855, 5.011, -16.592], [-10.696, 5.1, -16.47], [-4.954, 5.033, -16.474], [-7.856, 5.008, -16.583], [-6.313, 1.996, -16.306], [-9.476, 2.165, -16.288], [-0.403, 1.83, -16.312], [-3.363, 1.829, -16.296], [-1.863, 3.128, -15.428], [-10.961, 3.146, -15.358], [-9.39, 0.218, -15.235], [-4.864, 3.107, -15.279], [-7.826, 3.081, -15.209], [-3.351, 5.898, -15.204], [-0.346, 5.874, -15.214], [-6.361, 0.268, -15.133], [-0.34, 4.117, -14.281], [-3.384, 4.118, -14.295], [-8.009, 1.093, -14.136], [-6.443, 4.146, -14.118], [-9.716, 2.743, -12.335], [-8.1, 4.943, -12.304], [-6.166, 2.34, -11.995], [-4.444, 4.439, -12.064], [-2.041, 2.864, -12.034], [-11.871, 4.315, -11.879], [-2.022, 1.24, -10.107], [-9.983, 1.406, -10.061], [-8.045, 5.73, -10.023], [-11.922, 5.747, -9.984], [-4.041, 5.646, -9.996], [-6.008, 1.241, -9.815], [-1.983, 2.804, -8.055], [-10.024, 2.85, -8.011], [-6.016, 2.923, -7.944], [-8.04, 4.413, -8.02], [-0.014, 4.414, -8.002], [-3.967, 4.379, -7.991], [-8.004, 0.0, -6.003], [-10.005, 1.308, -6.003], [-4.002, 0.0, -6.003], [-6.003, 1.308, -6.003], [0.0, 0.0, -6.003], [-2.001, 1.308, -6.003], [-8.004, 4.406, -4.002], [-10.005, 2.857, -4.002], [-4.002, 4.406, -4.002], [-6.003, 2.857, -4.002], [0.0, 4.406, -4.002], [-2.001, 2.857, -4.002], [-8.004, 0.0, -2.001], [-10.005, 1.308, -2.001], [-4.002, 0.0, -2.001], [-6.003, 1.308, -2.001], [0.0, 0.0, -2.001], [-2.001, 1.308, -2.001], [-8.004, 4.406, 0.0], [-10.005, 2.857, 0.0], [-4.002, 4.406, 0.0], [-6.003, 2.857, 0.0], [0.0, 4.406, 0.0], [-2.001, 2.857, 0.0], [-8.004, 0.0, 2.001], [-10.005, 1.308, 2.001], [-4.002, 0.0, 2.001], [-6.003, 1.308, 2.001], [0.0, 0.0, 2.001], [-2.001, 1.308, 2.001], [-8.004, 4.406, 4.002], [-10.005, 2.857, 4.002], [-4.002, 4.406, 4.002], [-6.003, 2.857, 4.002], [0.0, 4.406, 4.002], [-2.001, 2.857, 4.002], [-8.004, 0.0, 6.003], [-10.005, 1.308, 6.003], [-4.002, 0.0, 6.003], [-6.003, 1.308, 6.003], [0.0, 0.0, 6.003], [-2.001, 1.308, 6.003], [-3.986, 4.396, 7.999], [-8.028, 4.39, 7.986], [-11.979, 4.43, 8.016], [-1.958, 2.894, 7.97], [-6.02, 2.875, 7.992], [-10.014, 2.812, 8.054], [-3.921, 5.809, 9.911], [-6.022, 1.209, 9.922], [-0.006, 5.727, 10.041], [-8.081, 5.608, 10.029], [-1.96, 1.436, 9.997], [-10.007, 1.304, 10.087], [-8.079, 4.119, 11.973], [-5.798, 2.605, 11.935], [-0.074, 4.659, 12.16], [-3.826, 4.998, 12.172], [-1.941, 2.777, 12.224], [-10.375, 2.584, 12.35], [-2.893, 0.658, 14.128], [-4.236, 3.556, 14.123], [-11.674, 0.504, 14.291], [-7.391, 3.533, 14.244], [-4.244, 1.569, 15.254], [-1.229, 1.492, 15.219], [-5.834, 4.468, 15.242], [-7.318, 1.698, 15.146], [-2.735, 4.499, 15.207], [-11.739, 4.435, 15.264], [-10.299, 1.503, 15.356], [-8.74, 4.423, 15.415], [-7.264, 5.777, 16.187], [-11.806, 2.772, 16.299], [-4.342, 5.287, 16.611], [-2.666, 2.655, 16.322], [-1.328, 5.326, 16.506], [-5.72, 2.562, 16.391], [-8.91, 2.52, 16.436], [-10.178, 5.297, 16.59], [-7.266, 3.357, 17.818], [-5.854, 0.663, 17.72], [-10.346, 3.388, 17.813], [-8.642, 0.684, 17.708], [-1.253, 3.455, 17.8], [-11.791, 0.598, 17.705], [-4.195, 3.312, 17.774], [-2.837, 0.763, 17.679], [-10.241, 1.344, 19.06], [-8.809, 4.501, 18.958], [-1.278, 1.364, 19.077], [-11.741, 4.526, 19.065], [-4.279, 1.452, 19.146], [-2.807, 4.55, 18.931], [-7.263, 1.51, 19.208], [-5.693, 4.484, 18.872], [-8.814, 2.623, 20.249], [-7.27, 5.167, 20.313], [-11.753, 2.519, 20.047], [-10.307, 5.268, 20.43], [-2.778, 2.591, 20.214], [-1.29, 5.235, 20.376], [-5.748, 2.636, 20.242], [-4.298, 5.173, 20.365], [-11.837, 0.778, 21.492], [-10.419, 3.32, 21.553], [-2.792, 0.659, 21.396], [-1.18, 3.279, 21.51], [-5.802, 0.626, 21.38], [-4.336, 3.303, 21.695], [-8.79, 0.661, 21.369], [-7.234, 3.344, 21.653], [-10.22, 1.52, 22.777], [-8.824, 4.402, 22.786], [-1.39, 1.512, 22.825], [-11.826, 4.496, 22.785], [-4.29, 1.315, 22.803], [-2.748, 4.354, 22.772], [-7.289, 1.357, 22.787], [-5.805, 4.503, 22.848]]}}], "notes_on_the_results": {"notes": ["at this strain the contact's ideal crystal is unstable, and distorts in the cell as it does in the bulk; the interface energy is rough, since a thin film needn't distort just as that bulk does, and each 0.03 eV an atom between them is worth about 0.3 J/m², or 22% of the interface energy", "the search could add or remove atoms at the chemical potentials given, as if from a reservoir, and the interface energy includes what that gained; had the two crystals been their only source, with pure elements left over or the alloy's proportions shifted, the same cells would give 1.43 J/m², or less if those elements reacted in turn"]}, "run_times": ["structure search with the learned potential PET-MAD, 8 runs (100 to 274 atoms): 516 to 1,259 s each on 16 vCPUs (AMD EPYC).", "r²SCAN relaxation in our DFT code (274 atoms): 1,100 s on 60 vCPUs (Intel Xeon).", "r²SCAN single point in our DFT code (274 atoms): 703 s on 60 vCPUs (Intel Xeon).", "r²SCAN relaxation in our DFT code, 3 runs (158 to 230 atoms): 368 to 1,526 s each on 16 vCPUs (AMD EPYC, Intel Xeon).", "r²SCAN single point in our DFT code, 2 runs (217 to 230 atoms): 142 to 261 s each on 60 vCPUs (AMD EPYC, Intel Xeon).", "r²SCAN single point in our DFT code (158 atoms): 163 s on 16 vCPUs (AMD EPYC).", "relaxation of the strained bulk contact with the learned potential PET-MAD, 4 runs (2 atoms): 15 to 20 s each on 4 vCPUs (AMD EPYC).", "relaxations of a shaken bulk supercell with the learned potential PET-MAD, 4 runs (64 to 96 atoms): 38 to 84 s each on 16 vCPUs (AMD EPYC).", "r²SCAN relaxation of a bulk supercell of the contact in our DFT code, 4 runs (64 to 96 atoms): 214 to 314 s each on 16 vCPUs (Intel Xeon).", "r²SCAN single point of a bulk supercell of the contact in our DFT code, 8 runs (64 to 96 atoms): 27 to 146 s each on 16 vCPUs (AMD EPYC, Intel Xeon).", "r²SCAN single points of the bulk references in our DFT code (2 atoms): 8 s on 16 vCPUs (Intel Xeon)."]}